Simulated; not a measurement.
{"formula": "SnC2O4", "space_group": "C2/c", "property": "relaxed structure and formation energy", "method": {"name": "r²SCAN+rVV10", "program": "dft", "known_error": "On crystals of molecules or chains in our tests, it missed measured formation enthalpies by 0.07 eV per atom and volumes by 3% on average. Its competing phases and elements may have used one too. Put on one zero, their energies agreed within 0.13 meV per atom in nine of ten, but about one magnetic run in fifty ended in another state."}, "notes": ["A learned potential took the relaxation's first steps, and DFT finished it. No distortion of lower symmetry was looked for, except any that an order of spins or orbitals brings, so the crystal may be unstable against one.", "The values with spin–orbit coupling rest on a further run, with no atom moved. All the others leave it out.", "The hull is built from a list of measured and predicted phases of these elements, in the same method. Most of those were relaxed by a learned potential and then loosely by DFT, which in a few left the potential's cell as it was.", "A label such as O1 counts that element's sites, in the structure's order.", "Our list of phases has no other structure of this formula, so none was compared.", "The gap in r²SCAN+rVV10 is typically 20 to 30% too narrow, by our tests."], "values": {"formation_energy_eV_per_atom": -1.26, "energy_above_hull_meV_per_atom": 170, "cohesive_energy_eV_per_atom": 5.59, "band_gap_eV": 2.83, "gap_is_direct": false, "least_direct_gap_eV": 2.85, "density_g_per_cm3": 3.68, "volume_Å3_per_atom": 13.33, "magnetic_order": "none", "formation_energy_with_spin_orbit_eV_per_atom": -1.256, "band_gap_with_spin_orbit_eV": 2.82, "least_direct_gap_with_spin_orbit_eV": 2.84, "dimensions_of_bonding": 1, "is_polar": false, "nearest_neighbours_Å": {"C–O": 1.24, "Sn–O": 2.23}, "neighbours": {"Sn": "6 O (2 at 2.23, 2 at 2.37 and 2 at 2.84 Å)", "C": "2 O at 1.24 and 1.26 Å (125° apart) and 1 C at 1.54 Å", "O1": "1 C at 1.26 Å and 2 Sn at 2.23 and 2.84 Å", "O2": "1 C at 1.24 Å and 1 Sn at 2.37 Å (C–O–Sn 115°)"}, "shortest_distances_of_other_pairs_Å": {"Sn–C": 3.06}, "lowest_mixture_of_other_formulas": [{"formula": "CO2", "space_group": "Pa-3", "share_of_atoms": 0.429, "formation_energy_eV_per_atom": -1.384, "structure_is_from": "the Materials Project"}, {"formula": "SnO2", "space_group": "P4_2/mnm", "share_of_atoms": 0.429, "formation_energy_eV_per_atom": -1.953, "structure_is_from": "the Materials Project"}, {"formula": "C", "share_of_atoms": 0.143}], "energy_above_that_mixture_meV_per_atom": 170}, "structure": {"cell": {"a": 10.261, "b": 5.421, "c": 8.166, "beta": 124.76}, "sites": [["Sn", "4e", 0, 0.1245, 0.25], ["C", "8f", 0.1975, 0.2979, 0.0327], ["O", "8f", 0.066, 0.1904, 0.9596], ["O", "8f", 0.2482, 0.4735, 0.152]], "relaxed_in": "r²SCAN+rVV10", "before_relaxation": {"source": "a calculated one from the Materials Project", "space_group": "C2/c", "cell": {"a": 10.561, "b": 5.799, "c": 8.501, "beta": 125.19}, "sites": [["Sn", "4e", 0, 0.1017, 0.25], ["C", "8f", 0.1987, 0.2951, 0.0316], ["O", "8f", 0.0699, 0.192, 0.9627], ["O", "8f", 0.248, 0.4632, 0.1459]]}}, "notes_on_the_results": {"notes": ["Through its 6 O, Sn shares edges with 2 Sn. That count leaves out C.", "The strongest bonds, judged by their lengths, form chains, and the shortest contact between those is O–O at 2.75 Å.", "The formation energy is relative to grey Sn, graphite and O₂ molecules.", "No moments survive from a start with parallel spins.", "The band gap is indirect, from a point near k = (0.82, 0, −0.15) to a point near k = (1, 0.28, 0). The least direct gap lies at a point near k = (1, 0.22, 0). Here k is in the reciprocal axes of the conventional cell."]}, "run_times": {"relaxation_and_ground_state": ["r²SCAN+rVV10 single point, 2 runs (14 atoms): 3 s (36 k-points) and 8 s (48 k-points, spin-polarised) on 4 vCPUs (AMD EPYC).", "r²SCAN+rVV10 relaxation, 2 runs (14 atoms): 6 s (240 k-points, 2 steps) and 9 s (48 k-points, 11 steps) on 16 vCPUs (AMD EPYC).", "r²SCAN+rVV10 single point with band energies, 2 runs (14 atoms, 60 k-points): 4 s (bands at 39 k-points) and 10 s (bands at 107 k-points) on 16 vCPUs (AMD EPYC).", "r²SCAN+rVV10 single point with band energies (14 atoms, 60 k-points, bands at 15 k-points): 4 s on 4 vCPUs (AMD EPYC).", "r²SCAN+rVV10+SOC single point with band energies (14 atoms, 36 k-points, bands at 13 k-points): 8 s on 16 vCPUs (AMD EPYC).", "Together these used 11 vCPU-minutes."]}}